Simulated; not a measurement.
{"formula": "Zr4C3O", "space_group": "Cmmm", "property": "surface energy and work function", "of": {"face": "(2 0 1)", "termination": "Zr4C3O, with Zr4C3O at 2.34 Å beneath it as cut"}, "method": {"name": "r²SCAN on a slab", "program": "dft", "known_error": "In our r²SCAN tests, work functions were 0.2 eV too low on average and up to 0.7 (37 faces of 16 crystals), and five elements' mean surface energies within 21% of measurement; compounds' are untested."}, "notes": ["The surface stress is rough: in our test on one face of a metal, it went from 0.8 to 1.9 N/m with the mesh and the thickness.", "The cut breaks 13.7 Zr–C (2.29 to 2.34 Å) and 4.6 Zr–O (2.40 Å) bonds per nm², for the two new faces together.", "The slab is bare and stoichiometric. A learned potential (PET-OMat) chose its cut and starting positions, from which r²SCAN relaxed it. A reconstruction may have been missed, and no other thickness was tried."], "structure": {"cell": {"a": 6.642, "b": 9.347, "c": 3.306}, "sites": [["Zr", "4g", 0.2611, 0, 0], ["Zr", "4j", 0, 0.2528, 0.5], ["C", "2c", 0.5, 0, 0.5], ["C", "4e", 0.25, 0.25, 0], ["O", "2d", 0, 0, 0.5]], "relaxed_in": "r²SCAN", "starting_structure": "a calculated one from the Alexandria database", "slab": {"atoms": 40, "thickness_A": 11.7, "surface_cell": {"a": 6.62, "b": 6.62, "gamma": 89.8}}}, "values": {"surface_energy_J_per_m2": 1.62, "work_function_eV": 2.86, "tensile_surface_stress_averaged_over_directions_N_per_m": 2.3, "outer_atoms_move_out_from_slab_middle_A": {"Zr": -0.11, "O": -0.08, "C": 0.0}}, "ground_state": {"method": "r²SCAN", "program": "dft", "energy_above_hull_meV_per_atom": 6, "magnetic_order": "none"}, "run_times": {"this_property": ["The learned potential PET-OMat, first guess at the structure, which DFT may not use (8 atoms): 9 s on 4 vCPUs (AMD EPYC).", "The learned potential PET-OMat, screening and relaxations of candidate slabs, 3 runs (at most 112 atoms): from 19 s (1 face) to 93 s (13 faces) on 16 vCPUs, summing to 2.7 min.", "r²SCAN relaxation in a fixed cell, 3 runs (cell with vacuum): from 28 s (24 atoms, 66 k-points, 5 steps) to 56 s (48 atoms, 42 k-points, 5 steps) on 16 vCPUs (AMD EPYC), summing to 2.0 min.", "r²SCAN single point, 6 runs: from 13 s (8 atoms, 2,268 k-points) to 66 s (48 atoms, 90 k-points, cell with vacuum) on 16 vCPUs (AMD EPYC), summing to 3.1 min.", "Together these used 2.1 vCPU-hours.", "These runs were for 3 cuts of its faces together."]}}